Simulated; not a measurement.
{"formula": "Ta2TeO8", "space_group": "C2/m", "property": "electronic permittivity and Born charges", "method": {"name": "HSE06 perturbation theory, with the ions held, on the structure from r²SCAN", "program": "dft", "known_error": "In our tests of HSE06 on 19 crystals without moments, the electronic permittivity was typically 2% from the measured one, and at worst 35% too low."}, "notes": ["The indices and the reflectance, at normal incidence, hold well below the gap and above the vibrations, and the polarisability is by Clausius and Mossotti's relation. A single permittivity is a mean over directions, and the single index and the reflectance follow from the mean electronic permittivity. The principal indices are listed lowest first, and the birefringence is their spread.", "Tensors have x along a and y in the plane of a and b, and a Born tensor is that of the atom at its site's listed position, with a row for each direction of the field. An element's sites are numbered in the structure's order.", "The values leave out spin–orbit coupling.", "The remaining notes are on the crystal's structure and ground state.", "In a wide-gap oxide of Ti, V, Nb, Ta, Mo or W, the gap in r²SCAN is typically 0 to 15% below the measured edge of absorption, by our tests."], "caution": "Some of these results are doubtful; see the notes after them.", "structure": {"cell": {"a": 9.013, "b": 5.948, "c": 6.059, "beta": 98.52}, "sites": [["Ta", "4i", 0.3807, 0, 0.2969], ["Te", "2a", 0, 0, 0], ["O", "4i", 0.1634, 0, 0.2338], ["O", "4i", 0.3911, 0, 0.6044], ["O", "8j", 0.0985, 0.2249, 0.8501]], "relaxed_in": "r²SCAN", "starting_structure": "a calculated one from the Alexandria database"}, "values": {"electronic_permittivity": 3.49, "refractive_index": 1.87, "principal_refractive_indices": [1.772, 1.853, 1.975], "birefringence": 0.203, "reflectance_below_the_gap": 0.092, "electronic_polarisability_Å3_per_formula_unit": 17.4, "electronic_permittivity_tensor": [[3.5, 0, 0.38], [0, 3.43, 0], [0.38, 0, 3.53]], "born_charges_e": [{"site": "Ta", "mean": 5.41, "tensor": [[5.72, 0, 0.64], [0, 4.96, 0], [2.0, 0, 5.56]]}, {"site": "Te", "mean": 6.9, "tensor": [[6.58, 0, 1.32], [0, 7.76, 0], [-0.94, 0, 6.37]]}, {"site": "O1", "mean": -2.39, "tensor": [[-4.07, 0, -1.22], [0, -1.39, 0], [-1.3, 0, -1.72]]}, {"site": "O2", "mean": -1.93, "tensor": [[-1.97, 0, -0.68], [0, -0.68, 0], [-1.03, 0, -3.13]]}, {"site": "O3", "mean": -2.27, "tensor": [[-1.48, -0.75, 0.3], [-0.8, -3.38, 1.41], [0.4, 1.52, -1.95]]}]}, "ground_state": {"method": "r²SCAN", "program": "dft", "energy_above_hull_meV_per_atom": 89, "magnetic_order": "none"}, "notes_on_the_results": {"notes": ["The structure's stability wasn't tested in HSE06. In r²SCAN a vibration at Γ is imaginary, at 39i cm⁻¹."]}, "run_times": {"this_property": ["HSE06 single point (11 atoms, 18 k-points): 9 s on 16 vCPUs (Intel Xeon).", "HSE06 DFPT permittivity and Born charges with their ground state (11 atoms, 18 k-points, further k-points of its own for the field's response): 36 s on 16 vCPUs (Intel Xeon).", "Together these used 12 vCPU-minutes."]}}